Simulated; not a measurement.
{"reaction": "TaCl4(NiPr2) → TaHCl4 + iPrN=CMe2", "what": "β-Hydride elimination from NiPr2 in tetrachloro(diisopropylamido)tantalum, in the gas", "ligands": {"NiPr2": "diisopropylamido"}, "about": "Each species is calculated as one uncharged molecule in vacuum, in its lowest form found, whatever its form in a real solid, liquid or vapour. Molecules are chosen to fill series, and some have never been made.", "series": ["β-Hydride elimination from X in TaCl4X, in the gas"], "method": {"program": "The DFT code, in Gaussian basis sets, with all electrons and scalar relativity (X2C).", "structures": "Shapes, conformers and spins were searched with the learned potential OrbMol-v2. The lowest few of each spin were then relaxed in PBE0-D3(BJ), which also gave the harmonic vibrations. That used x2c-TZVPPall on C and H, and the energies' basis on other atoms.", "energies": "Single points on those structures, each with a search for lower electronic states, in x2c-TZVPPall (quadruple zeta from K on) with added diffuse functions, and with no counterpoise correction. Open shells are unrestricted, and so is a singlet where that lowers it. Each species has the spin that is lowest in ωB97M-V, which is the main method. ωB97M(2) is a double hybrid.", "CCSD(T)": "On restricted Hartree–Fock orbitals, in x2c-TZVPPall, plus MP2's change on going to x2c-QZVPPall with added diffuse functions. Hf to Hg instead have cc-pwCVTZ-PP and cc-pwCVQZ-PP, with core potentials. The valence is correlated, with any shells just under it, and the rest is frozen. It isn't extrapolated to a complete basis.", "thermal_terms": "An ideal gas at 1 bar, of rigid rotors with PBE0-D3(BJ)'s unscaled harmonic vibrations. The entropy of modes under about 100 cm⁻¹ is damped by Grimme's formula. Only one conformer counts, so entropies and free energies of floppy molecules are rough. All the methods share these terms, and the spin–orbit shift.", "charges_and_bond_orders": "Intrinsic charges and spin populations come from the DFT code's own form of intrinsic atomic orbitals, and bond orders are Wiberg–Mayer indices in similar orbitals.", "spin_orbit_coupling": "Its shift is that of self-consistent two-component PBE0, in a triple-zeta basis with spin–orbit core potentials on heavy atoms. A light degenerate radical has its first-order lowering instead, and a free F, Cl or Br atom has its hydride's shift plus that lowering (an atom's from the DFT code's built-in PBE atom)."}, "check_against_measurements": "This kind of step is unchecked, as the check had no such case. On 16 measured enthalpies of reductive elimination (of H2, CH4, SiH4 or a halogen, mostly from groups 13 and 14), ωB97M-V is off by a mean of 11 kJ/mol (3.7%), and passes the marks that were set beforehand.", "check_of_the_search": "Of 139 random reactions that were searched again, with 2.5 times the effort and other random starts, 0 of 263 species and 2 of 32 saddles came out over 4 kJ/mol lower. The largest fall in a barrier was 41 kJ/mol (13%). The reaction enthalpies moved by a mean of 0.1 kJ/mol (0.04%). That leaves out 1 whose repeat hadn't ended.", "products_less_reactants": {"enthalpy_at_298_K_kJ_per_mol": {"ωB97M-V": 183.3, "PBE0-D3(BJ)": 190.2, "r²SCAN-D4": 181.0, "ωB97M(2)": 196.3, "CCSD(T)": 194.4}, "agreement": "The 5 values agree on its sign. They span 15 kJ/mol, or 8% of ωB97M-V's.", "its_parts_kJ_per_mol": {"ωB97M-V electronic energy": 201.0, "spin–orbit shift": -0.3, "PBE0-D3(BJ) zero-point energy": -18.2, "heating to 298 K": 0.7}, "PBE0-D3(BJ)_entropy_at_298_K_J_per_mol_K": 197, "ωB97M-V_Gibbs_energy_at_1_bar_kJ_per_mol": {"298 K": 125, "500 K": 84, "700 K": 43}, "D3(BJ)_dispersion's_part_of_PBE0's_value_kJ_per_mol": 36.7}, "barrier": {"path": "One step, in the reactant's spin, in which a hydrogen moves from the ligand's β carbon to the centre, through a four-membered ring. No other mechanism was searched, and one may be faster.", "search": "It's the lowest found in 24 tries with the learned potential OrbMol-v2, refined in PBE0-D3(BJ). Only the potential's own saddle, which lies close by, was followed downhill to both sides.", "check_against_measurements": "This reaction counts as unchecked, as the check had too few cases like it. A check on 9 measured activation energies (of β-hydride elimination from alkyls of B, Al and Ga, and of the decay of SiH4, Si2H6 and GeH4) missed its marks, as only 5 gave a saddle in PBE0. With ωB97M-V added for such saddles, 9 of the same cases give one, and ωB97M-V is off by a mean of 10 kJ/mol (6.3%), and most on Si2H6, whose saddle lies under its products. Its changes between like molecules are 83% off, and too few are clear for a verdict.", "notes": ["In enthalpy the saddle lies below the separate products, so parting those takes more than this barrier."], "from_the_separate_reactants_to_the_saddle_without_tunnelling": {"enthalpy_at_298_K_kJ_per_mol": {"ωB97M-V": 177.1, "PBE0-D3(BJ)": 184.0, "r²SCAN-D4": 177.1, "ωB97M(2)": 183.8, "CCSD(T)": 186.4}, "agreement": "The 5 values agree on its sign. They span 9 kJ/mol, or 5% of ωB97M-V's.", "its_parts_kJ_per_mol": {"ωB97M-V electronic energy": 192.3, "spin–orbit shift": 0.5, "PBE0-D3(BJ) zero-point energy": -14.6, "heating to 298 K": -1.1}, "PBE0-D3(BJ)_entropy_at_298_K_J_per_mol_K": -10, "ωB97M-V_Gibbs_energy_at_1_bar_kJ_per_mol": {"298 K": 180, "500 K": 181, "700 K": 182}, "D3(BJ)_dispersion's_part_of_PBE0's_value_kJ_per_mol": -0.1}, "saddle_in_PBE0-D3(BJ)": {"imaginary_wavenumber_cm⁻¹": 274, "breaking": [{"bond": "C–H", "length_Å": 1.96, "order": 0.14}, {"bond": "Ta–N", "length_Å": 2.178, "order": 0.57}], "forming": [{"bond": "Ta–H", "length_Å": 1.799, "order": 0.58}], "moving_hydrogen's_intrinsic_charge_e": -0.22, "centre's_intrinsic_charge_e": 1.29, "atoms_Å": "Ta 0.000 0.000 0.000; Cl 2.210 0.745 0.175; Cl 0.114 -0.419 -2.292; Cl -0.709 2.161 0.302; Cl -2.210 -0.695 0.244; C 2.143 -2.183 2.409; C 0.809 -2.005 1.762; C -0.350 -2.177 2.692; N 0.664 -2.025 0.448; C 1.580 -2.913 -0.327; C 2.748 -2.273 -1.055; C 0.707 -3.730 -1.267; H 2.222 -3.191 2.828; H 2.970 -2.002 1.730; H 2.211 -1.490 3.249; H 0.233 -0.132 1.779; H -0.229 -1.593 3.603; H -0.339 -3.239 2.974; H -1.299 -1.954 2.221; H 1.998 -3.609 0.407; H 2.418 -1.594 -1.838; H 3.405 -1.720 -0.386; H 3.330 -3.071 -1.521; H -0.095 -4.226 -0.720; H 0.260 -3.097 -2.031; H 1.316 -4.490 -1.760"}}, "rates": {"method": "Transition-state theory for this one path, with no tunnelling or recrossing. It's capped where the step or its reverse would outrun the collisions of hard spheres 5 Å across. It's the forward rate alone, in the high-pressure limit, so a small molecule at a reactor's pressure can be far slower, and a surface far faster. The rates aren't checked against measurements, and an error of 10 kJ/mol changes one 8-fold at 300 °C. The methods share their entropies, whose error can be tenfold too, and isn't in the spread.", "200 °C": {"log10_of_the_rate_per_s": {"ωB97M-V": -7.0, "PBE0-D3(BJ)": -7.8, "r²SCAN-D4": -7.0, "ωB97M(2)": -7.7, "CCSD(T)": -8.0}, "spread_across_methods_in_powers_of_ten": 1.0, "in_ωB97M-V": {"set_by": "the saddle", "ΔH_kJ_per_mol": 177, "log10_of_the_prefactor_of_exp(−ΔH/RT)_per_s": 12.5}}, "300 °C": {"log10_of_the_rate_per_s": {"ωB97M-V": -3.5, "PBE0-D3(BJ)": -4.1, "r²SCAN-D4": -3.5, "ωB97M(2)": -4.1, "CCSD(T)": -4.3}, "spread_across_methods_in_powers_of_ten": 0.9, "in_ωB97M-V": {"set_by": "the saddle", "ΔH_kJ_per_mol": 177, "log10_of_the_prefactor_of_exp(−ΔH/RT)_per_s": 12.7}}, "400 °C": {"log10_of_the_rate_per_s": {"ωB97M-V": -1.0, "PBE0-D3(BJ)": -1.5, "r²SCAN-D4": -1.0, "ωB97M(2)": -1.5, "CCSD(T)": -1.7}, "spread_across_methods_in_powers_of_ten": 0.7, "in_ωB97M-V": {"set_by": "the saddle", "ΔH_kJ_per_mol": 177, "log10_of_the_prefactor_of_exp(−ΔH/RT)_per_s": 12.7}}}, "species": [{"species": "TaCl4(NiPr2)", "name": "tetrachloro(diisopropylamido)tantalum", "formula": "C6H14Cl4NTa", "spin": "singlet", "starts_relaxed": {"by the learned potential": 32, "by DFT, until clearly higher": 2}, "in_PBE0-D3(BJ)": {"bonds_to_the_centre": [{"ligand": "Cl", "count": 2, "distances_Å": {"Ta–Cl": 2.354}, "bond_order": 0.82, "relaxed_force_constant_N_per_m": 190, "ligand's_intrinsic_charge_e": -0.39}, {"ligand": "Cl", "count": 1, "distances_Å": {"Ta–Cl": 2.286}, "bond_order": 1.04, "relaxed_force_constant_N_per_m": 223, "ligand's_intrinsic_charge_e": -0.27}, {"ligand": "Cl", "count": 1, "distances_Å": {"Ta–Cl": 2.317}, "bond_order": 0.95, "relaxed_force_constant_N_per_m": 205, "ligand's_intrinsic_charge_e": -0.32}, {"ligand": "NiPr2", "count": 1, "distances_Å": {"Ta–N": 1.898}, "bond_order": 1.26, "relaxed_force_constant_N_per_m": 452, "ligand's_intrinsic_charge_e": 0.0}], "angles_degrees": {"Cl–Ta–Cl": [87, 88, 89, 129, 169], "Cl–Ta–N": [95, 96, 112, 118]}, "centre's_charge_e": {"intrinsic": 1.35, "Bader": 2.61}, "dipole_moment_D": 5.37, "highest_filled_level_eV": -7.6, "orbital_gap_eV": 4.73, "zero_point_energy_kJ_per_mol": 526.6, "entropy_at_298_K_J_per_mol_K": 571, "strongest_harmonic_infrared_bands_[cm⁻¹,km/mol]": [[344, 149], [393, 70], [1202, 64], [3058, 42], [3137, 61]], "atoms_Å": "Ta 0.000 0.000 0.000; Cl 1.961 1.247 0.377; Cl 0.433 0.089 -2.242; Cl -1.092 1.533 1.352; Cl -2.125 -0.859 -0.520; C 2.065 -1.577 2.845; C 0.663 -1.472 2.269; C -0.325 -2.444 2.894; N 0.665 -1.590 0.796; C 1.202 -2.831 0.216; C 2.542 -2.580 -0.459; C 0.207 -3.488 -0.724; H 2.484 -2.574 2.693; H 2.727 -0.841 2.388; H 2.032 -1.391 3.919; H 0.305 -0.457 2.500; H -0.370 -2.284 3.972; H -0.023 -3.480 2.725; H -1.323 -2.302 2.478; H 1.363 -3.508 1.059; H 2.421 -1.928 -1.326; H 3.249 -2.108 0.223; H 2.966 -3.525 -0.802; H -0.752 -3.655 -0.234; H 0.030 -2.872 -1.607; H 0.603 -4.449 -1.058"}}, {"species": "TaHCl4", "name": "tetrachlorohydridotantalum", "formula": "HCl4Ta", "spin": "singlet", "starts_relaxed": {"by the learned potential": 16, "by DFT, until clearly higher": 3}, "in_PBE0-D3(BJ)": {"bonds_to_the_centre": [{"ligand": "H", "count": 1, "distances_Å": {"Ta–H": 1.722}, "bond_order": 0.84, "relaxed_force_constant_N_per_m": 228, "ligand's_intrinsic_charge_e": -0.16}, {"ligand": "Cl", "count": 2, "distances_Å": {"Ta–Cl": 2.29}, "bond_order": 1.01, "relaxed_force_constant_N_per_m": 252, "ligand's_intrinsic_charge_e": -0.28}, {"ligand": "Cl", "count": 2, "distances_Å": {"Ta–Cl": 2.26}, "bond_order": 1.07, "relaxed_force_constant_N_per_m": 268, "ligand's_intrinsic_charge_e": -0.25}], "angles_degrees": {"Cl–Ta–Cl": [96, 122, 157], "Cl–Ta–H": [78, 119]}, "centre's_charge_e": {"intrinsic": 1.21, "Bader": 2.47}, "dipole_moment_D": 0.45, "highest_filled_level_eV": -8.66, "orbital_gap_eV": 5.42, "zero_point_energy_kJ_per_mol": 33.9, "entropy_at_298_K_J_per_mol_K": 381, "strongest_harmonic_infrared_bands_[cm⁻¹,km/mol]": [[368, 20], [383, 256], [409, 11], [906, 17], [1986, 88]], "atoms_Å": "Ta 0.000 0.000 0.000; H 0.245 1.136 -1.271; Cl 2.252 -0.191 -0.365; Cl -2.119 0.804 -0.321; Cl -0.493 -2.144 -0.519; Cl 0.180 0.693 2.144"}}, {"species": "iPrN=CMe2", "name": "N-isopropyl-2-propanimine", "formula": "C6H13N", "smiles": "CC(C)=NC(C)C", "spin": "singlet"}], "run_times": ["search over shapes, conformers and spins, with the learned potential OrbMol-v2, 3 runs (6 to 26 atoms): 20 to 373 s each on 4 vCPUs (AMD EPYC, Intel Xeon).", "PBE0-D3(BJ) relaxations and vibrations, in the DFT code (26 atoms): 595 s on 16 vCPUs (AMD EPYC).", "single points in four functionals, with PBE0's charges and bond orders, in the DFT code, 2 runs (26 atoms): 229 to 273 s each on 16 vCPUs (AMD EPYC).", "PBE0-D3(BJ) relaxations and vibrations, in the DFT code (6 atoms): 422 s on 4 vCPUs (AMD EPYC).", "single points in four functionals, with PBE0's charges and bond orders, in the DFT code (6 atoms): 115 s on 4 vCPUs (AMD EPYC).", "PBE0-D3(BJ) relaxations and vibrations, in the DFT code (20 atoms): 37 s on 8 vCPUs (AMD EPYC).", "single points in four functionals, with PBE0's charges and bond orders, in the DFT code (20 atoms): 65 s on 8 vCPUs (AMD EPYC).", "PBE0 single points without and with spin–orbit coupling, in the DFT code, 2 runs (26 atoms): 73 to 83 s each on 8 vCPUs (AMD EPYC).", "CCSD(T) in a triple-zeta basis, and MP2 in a quadruple-zeta one, in the DFT code, 2 runs (26 atoms): 81 to 85 s each on one H100.", "PBE0 single points without and with spin–orbit coupling, in the DFT code, 2 runs (6 to 20 atoms): 10 to 14 s each on 4 vCPUs (AMD EPYC).", "CCSD(T) in a triple-zeta basis, and MP2 in a quadruple-zeta one, in the DFT code, 2 runs (6 to 20 atoms): 32 to 142 s each on 16 vCPUs (AMD EPYC).", "search for the saddle point, with the learned potential OrbMol-v2 (26 atoms): 674 s on 4 vCPUs (AMD EPYC).", "PBE0-D3(BJ) saddle search and vibrations, in the DFT code (26 atoms): 437 s on 16 vCPUs (AMD EPYC)."]}